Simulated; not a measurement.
{"formula": "Ta4Cr3", "space_group": "P6/mmm", "property": "Bader charges", "method": {"name": "r²SCAN, with Bader's analysis of the density", "program": "our DFT code", "known_error": "In our tests on over 100 crystals, our DFT code's and VASP's mean charges of an element differed by 0.01 e in the median, and by about 0.3 e at most, in perchlorates, where our DFT code's match a calculation with all the electrons."}, "notes": ["A Bader charge is not an oxidation state: in a salt it's usually smaller, and in an alloy it also counts how the atoms share the space.", "Our own script averages the atoms' charges, and gives any maximum of the density on a bond between two like atoms of a non-metal or metalloid to those atoms.", "Electrons between the atoms, as in an electride, count as an atom's unless the density has a maximum there.", "The values leave out spin–orbit coupling.", "The remaining notes are on the crystal's structure and ground state.", "r²SCAN puts the magnetic metals Cr, Fe and Co too low in energy beside many of their compounds, so one that has been made can seem unstable, most of all where that element is among its competing phases.", "r²SCAN can give a metal moments that are too large, or that the real one lacks, and can choose the wrong order."], "structure": {"cell": {"a": 4.893, "c": 5.215}, "sites": [["Ta", "2c", "1/3", "2/3", 0], ["Ta", "2e", 0, 0, 0.2477], ["Cr", "3g", 0.5, 0, 0.5]], "relaxed_in": "r²SCAN", "starting_structure": "a calculated one from the Alexandria database"}, "values": {"mean_charges_e": {"Ta": 0.26, "Cr": -0.35}, "mean_basin_volumes_Å3": {"Ta": 16.9, "Cr": 13.5}}, "ground_state": {"method": "r²SCAN", "program": "our DFT code", "energy_above_hull_meV_per_atom": 71, "magnetic_order": "ferrimagnetic", "kind_of_order_is_decided_in_this_method": false}, "run_times": {"this_property": ["Our DFT code, r²SCAN single point with Bader charges (7 atoms, 10×10×10 k-mesh, spin-polarised): 47 s on 16 vCPUs (AMD EPYC)."]}}